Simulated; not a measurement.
{"formula": "Fe3RhIr3", "space_group": "P6_3/m", "property": "magnetic ground state among collinear orders", "method": {"name": "r²SCAN", "program": "dft", "known_error": "On metals of V to Ni other than oxides and halides in our tests, it told rightly whether a magnet has a net moment or is an antiferromagnet in 82 of 96, made strong magnets' net moments 14% too large on average, and gave moments to 13 of 22 that have no magnetic order. Its competing phases and elements may have used any of our builds. Put on one zero, their energies agreed within 0.13 meV per atom in nine of ten, but about one magnetic run in fifty ended in another state."}, "notes": ["The moments are spins alone, and a site's is that within a sphere whose radius is about 0.4 of its atom's shortest bond.", "The values with spin–orbit coupling rest on a further run, with no atom moved and the spins started along c. All the others leave it out.", "r²SCAN puts the magnetic metals Cr, Fe and Co too low in energy beside many of their compounds, so one that has been made can seem unstable, most of all where that element is among its competing phases.", "Plain r²SCAN's moments in the antiferromagnetic metals that we tested were about right where the measured ones are large, but 1 to 2 μB too high where those are about 2 μB or less. Plain r²SCAN also gives moments, small or large, to many metals that have no magnetic order."], "caution": "Some of these results are doubtful; see the notes after them.", "values": {"magnetic_order": "antiferromagnetic", "kind_of_order_is_decided_in_this_method": true, "net_moment_μB_per_formula_unit": 0.0, "site_moments_μB": {"Fe": [3.16, -3.16], "Ir": [0.14, -0.14]}, "with_spin_orbit": {"sizes_of_spin_moments_μB": {"Fe": 3.15}}, "without_it_on_the_same_k_points": {"sizes_of_spin_moments_μB": {"Fe": 3.16}}, "list_of_orders": [{"order": "the ground state's order (spins opposed in none of the Fe–Fe pairs at 2.65 Å and half at 2.73 Å)", "energy_meV_per_magnetic_atom": -52}, {"order": "spins opposed in none of the Fe–Fe pairs at 2.65 Å and all at 2.73 Å", "energy_meV_per_magnetic_atom": -37}, {"order": "spins opposed in 2/3 of the Fe–Fe pairs at 2.65 Å and 1/3 at 2.73 Å", "energy_meV_per_magnetic_atom": -20}, {"order": "spins opposed in 2/3 of the Fe–Fe pairs at 2.65 Å and all at 2.73 Å", "energy_meV_per_magnetic_atom": -18.0}, {"order": "parallel spins", "energy_meV_per_magnetic_atom": 0}]}, "structure": {"cell": {"a": 7.076, "c": 4.332}, "sites": [["Fe", "6h", 0.4714, 0.0949, 0.25], ["Rh", "2c", "1/3", "2/3", 0.25], ["Ir", "6h", 0.0386, 0.7952, 0.25]], "relaxed_in": "r²SCAN", "starting_structure": "a calculated one from the Alexandria database"}, "ground_state": {"method": "r²SCAN", "program": "dft", "energy_above_hull_meV_per_atom": 103}, "notes_on_the_results": {"notes": ["By their coarse meshes of k-points, the list's energies can be several meV off.", "Spins are opposed in 1/4 of the Fe–Fe pairs at 2.69 Å and in half at 3.75 Å. The spins form (001) layers 2.2 Å apart, two up and two down.", "This is the lowest state found from 15 collinear starts. The list's distances and energies, per Fe, are from rougher runs with fewer k-points, on the structure relaxed from parallel spins. With the two compared states relaxed and with the full k-points, this state lies 65 meV per Fe below parallel spins. The list leaves out further states, from −16.0 up.", "By our own fit to the orders' energies, the couplings compete. So a non-collinear order, which this search leaves out, may be lower.", "In its magnetic order, a distortion shifts atoms by up to 0.02 Å, which is averaged out in the structure that is given."]}}